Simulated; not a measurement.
{"formula": "Ag2PdCr2S6", "space_group": "C2/m", "property": "vacancy", "of": {"defect": "S vacancy", "site": ["S", "8j", 0.1403, 0.1678, 0.3223], "charge": 0}, "method": {"name": "r²SCAN supercell, relaxed in a fixed cell", "program": "dft", "known_error": "In 25 pure metals the vacancy's energy was 0.3 eV from the measured one on average and up to 1.1 eV off, and five vacancies other than O's in compounds with a gap were 0.2 to 1.1 eV too low; no alloy or metallic compound was checked, and of magnetic compounds only two oxides, whose O vacancies were 0.3 and 0.9 eV too high."}, "notes": ["It is in an antiferromagnetic supercell of 66 atoms that repeats every 10.4 Å.", "In the compound the chemical potential of S is at most its element's, and wherever it is lower, the vacancy costs less by as much.", "Only the neutral defect was calculated, though in a crystal with a gap a charged one may cost less.", "An element's sites are numbered in the order in which the structure lists them.", "The remaining notes are on the crystal's structure and ground state.", "r²SCAN can choose the wrong magnetic order, or give one to a crystal that really has none."], "caution": "The crystal's structure or ground state is in some doubt; see the notes after the results.", "values": {"formation_energy_with_its_atom_put_in_its_element_eV": 1.69, "the_same_with_no_atom_moved_eV": 2.82, "element_as": "orthorhombic S₈ (space group Fddd)", "change_of_net_moment_muB": 0.0}, "structure": {"cell": {"a": 6.089, "b": 10.389, "c": 7.16, "beta": 96.99}, "sites": [["Ag", "4g", 0, 0.1507, 0], ["Pd", "2c", 0, 0, 0.5], ["Cr", "4h", 0, 0.3426, 0.5], ["S", "4i", 0.3542, 0, 0.6917], ["S", "8j", 0.1403, 0.1678, 0.3223]], "relaxed_in": "r²SCAN", "starting_structure": "a calculated one from the Alexandria database"}, "ground_state": {"method": "r²SCAN", "program": "dft", "energy_above_hull_meV_per_atom": 52, "magnetic_order": "antiferromagnetic"}, "notes_on_the_results": {"notes": ["Of the sites that DFT relaxed, the cheapest is S2.", "Relaxing moves the nearest atoms: 1 Ag by 1.22 Å outwards; 1 Pd by 0.17 Å inwards; 2 Cr by 0.10 Å outwards on average. That counts only the distance from the site, and the whole move is up to 2.01 Å. The distances that shorten by 0.4 Å or more, to under 3.6 Å, are 1 Ag–S from 3.62 to 2.47 Å, 2 Ag–Ag from 3.68 to 3.11 Å, 1 Ag–S from 4.55 to 2.80 Å, 1 Ag–Cr from 4.41 to 3.59 Å, 1 Ag–S from 3.86 to 3.44 Å and 1 Ag–S from 4.07 to 3.50 Å.", "The crystal's gap in r²SCAN is 1.02 eV, and the vacancy leaves 2.0 electrons in it, about 0.2 eV above the valence band.", "A learned potential (PET-OMat) gave DFT its first guesses. It also pushed the atoms around this vacancy to look for other minima, and the lowest that it reached in that way led DFT to a higher form. From the undistorted crystal, DFT reached the same energy. Also relaxed: S1, 0.24 eV higher (its largest move is S's 0.18 Å and its highest filled level lies about 0.3 eV above the valence band); S2 from a pushed guess, 0.50 eV higher (its largest move is Ag's 1.89 Å and its shortest new contact is Ag–Pd at 2.71 Å).", "The remaining notes are on the crystal's structure and ground state.", "Without a U, the gap in r²SCAN of a compound with moments on an open d shell can be several times too narrow."]}, "run_times": {"this_property": ["The learned potential PET-OMat, relaxations of a supercell with a vacancy (65 atoms, 2 defect positions): 38 s on 16 vCPUs (Intel Xeon).", "r²SCAN relaxation in a fixed cell, 5 runs (9 k-points, spin-polarised): from 88 s (65 atoms, 6 steps) to 3.5 min (65 atoms, 13 steps) on 16 vCPUs (AMD EPYC), summing to 9.5 min.", "r²SCAN single point, 5 runs (spin-polarised): from 10 s (22 atoms, 48 k-points) to 83 s (65 atoms, 16 k-points) on 16 vCPUs (AMD EPYC), summing to 3.2 min.", "Together these used 3.6 vCPU-hours.", "Its runs, timed or not, include those on the perfect crystal, but not any shared ones behind its element's energy."]}}